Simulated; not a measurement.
{"formula": "Te2Se", "space_group": "P-3m1", "property": "orbital make-up of the electronic states", "method": {"name": "r²SCAN+rVV10, with Löwdin's projections of the states", "program": "our DFT code", "known_error": "In our tests on 61 crystals, our DFT code and VASP agreed within 0.05 eV on a centre and 1 point on a share nine times in ten, but another choice of orbitals often changes a share by 10 to 60% of itself, and typically moves a centre by 0.1 eV, or by 0.3 for an early metal's d and 0.7 for a metal's p."}, "notes": ["Our DFT code projects the states on free atoms' orbitals, made orthogonal by Löwdin's method, and our own script averages over energy, so counts and shares are approximate.", "A shell's centre is the mean energy of the middle 80% of its filled states, over all its element's atoms, and its marks are the means around their 10% and 90% points. Its count includes its share of the bonds, so a formally empty shell has one too.", "Energies are from the Fermi level, and states are counted down to −17 eV. A shell may have gaps between its marks, so its centre is a mean and needn't be a level. Weight in a distant band can pull a mark far out, and the centre too.", "Densities of states are of both spins, and are converged to about 5%, except beside narrow peaks and in dips. Those at the Fermi level are averaged over about 0.1 eV, so beside a steep edge they take in its tail.", "The rest of the states lies in shells that aren't named, such as most elements' outer s, or in no orbital, as between the atoms.", "These states are calculated without spin–orbit coupling, which would split Se 4p and Te 5p."], "values": {"filled_shells": {"Te 5s": {"electrons_per_atom": 2.0, "centre_eV": -11.65, "lower_mark_eV": -13.9, "upper_mark_eV": -6.2}, "Te 5p": {"electrons_per_atom": 3.8, "centre_eV": -3.69, "lower_mark_eV": -7.5, "upper_mark_eV": -1.0}, "Se 4p": {"electrons_per_atom": 4.4, "centre_eV": -2.95, "lower_mark_eV": -6.1, "upper_mark_eV": -0.6}}, "states_at_the_fermi_level_per_eV_per_atom": 0.29, "mean_states_per_eV_per_atom_in_ranges_from_the_fermi_level": {"−1.5 to 0 eV": 0.57, "−0.3 to 0 eV": 0.43, "0 to 0.3 eV": 0.14, "0 to 1.5 eV": 0.51}, "shares_at_the_fermi_level_percent": {"Te 5p": 50, "Se 4p": 42, "Te 5s": 5, "the rest": 3}, "states_at_the_fermi_level_per_eV_per_atom_of_its_element": {"Te 5s": 0.022, "Te 5p": 0.22, "Se 4p": 0.36}}, "structure": {"cell": {"a": 4.173, "c": 5.632}, "sites": [["Te", "2d", "1/3", "2/3", 0.3346], ["Se", "1a", 0, 0, 0]], "relaxed_in": "r²SCAN+rVV10", "starting_structure": "a calculated one from the Alexandria database"}, "ground_state": {"method": "r²SCAN+rVV10", "program": "our DFT code", "energy_above_hull_meV_per_atom": 83, "magnetic_order": "none"}, "notes_on_the_results": {"notes": ["Within 1.5 eV of the Fermi level the density of states, per eV and atom and averaged over about 0.1 eV, is highest (0.70) at +0.75 eV. Within 1.5 eV of the Fermi level it is lowest (0.13) at +0.10 eV.", "The remaining notes are on the crystal's structure and ground state.", "The crystal lies 83 meV per atom above another structure of this formula, one from our own calculations in space group C2, whose strongest bonds, judged by their lengths, form chains."]}, "run_times": {"this_property": ["Our DFT code, r²SCAN+rVV10 single point with density of states (3 atoms, 700 k-points, 3,888-point k-mesh for the density of states): 15 s on 4 vCPUs (AMD EPYC)."]}}